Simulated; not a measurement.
{"molecule": "GeMe3(OMe)", "what": "How methoxytrimethylgermane ionises, takes up an electron and breaks into ions, in the gas", "formula": "C4H12GeO", "ligands": {"Me": "methyl", "OMe": "methoxo"}, "about": "Each species is calculated as one molecule in vacuum, in its lowest form found. Molecules are chosen to fill series, and some have never been made.", "series": ["The ions of MMe3(OMe), in the gas", "The ions of Ge(OMe)X3, in the gas", "The ions of GeMe3X, in the gas", "The ions of GeMeₙ(OMe), in the gas", "The ions of GeMe₄₋ₙ(OMe)ₙ, in the gas", "Ions by the loss of Me from MMe3(OMe), in the gas", "Ions by the loss of X from Ge(OMe)X3, in the gas", "Ions by the loss of Me from GeMe3X, in the gas", "Ions by the loss of Me from GeMeₙ(OMe), in the gas", "Ions by the loss of Me from GeMe₄₋ₙ(OMe)ₙ, in the gas", "Ions by the loss of OMe from MMe3(OMe), in the gas", "Ions by the loss of OMe from Ge(OMe)X3, in the gas", "Ions by the loss of X from GeMe3X, in the gas", "Ions by the loss of OMe from GeMeₙ(OMe), in the gas", "Ions by the loss of OMe from GeMe₄₋ₙ(OMe)ₙ, in the gas"], "method": {"program": "PySCF 2.15.1, with density fitting. Our own code converges most of its orbitals, by direct minimisation, moves the atoms, and does some of its sums in a faster order.", "structures": "Relaxed in ωB97X-D3(BJ) and def2-TZVP (def2-SVP on C and H past 12 atoms), with core potentials beyond Kr, and with diffuse s and p functions for an anion. Differences of its forces gave the harmonic vibrations. Hirshfeld's charges and spins rest on spherical, spin-restricted Hartree–Fock atoms in their ground configurations, with fractional fillings.", "search": "A neutral's shapes, conformers and spins were searched with the learned potential OrbMol-v2, and then with DFT. Each ion was relaxed in its likely spins, first in def2-SVP, from the neutral's structure, from forms that the potential proposed and, with up to 8 atoms, from stretched and bent ones. It's the lowest form that any start reached, even if its bonds changed. Other isomers weren't searched for, and may lie lower.", "energies": "Differences of single points on those structures, with all electrons and scalar relativity (X2C), in x2c-TZVPPall with diffuse s, p and d functions (on H, x2c-TZVPall with a diffuse s). Each electronic state is the lowest found in ωB97X-D3(BJ), and the other methods start from it. Open shells are unrestricted, and so is a singlet where that was found to lower it. The main method is ωB97M-V, whose VV10 term is added after convergence, and B2GP-PLYP is a double hybrid. Each species has the spin that is lowest in ωB97M-V, unless all three other functionals put another lower. PBE0, and r²SCAN more so, tend to spread a hole or an extra electron too widely, which makes such ions too stable. An anion counts only if it holds its electron, in ωB97M-V and at its own structure, since the energy of one that doesn't depends on the basis.", "CCSD(T)": "On BHandHLYP's determinant of the same state, in x2c-QZVPPall with diffuse s to f functions (on H, x2c-TZVPPall with diffuse s and p). The empty orbitals are cut to the natural ones with fillings over about 10⁻⁴, and MP2 adds the rest. The valence is correlated, with the outer core of groups 1 to 12 and the filled d shell of groups 13 and 14. It isn't extrapolated to a complete basis.", "shared_terms": "Every method's value includes the same spin–orbit shift, from two-component X2C with Boettger's screening, in a split-valence basis, with 30% exact and 70% non-collinear Slater exchange, whose spin part is scaled where a transition metal's spin would otherwise change. In tests that scaling itself lowered a state by up to 0.14 eV (2% of an ionisation energy), and which states had it isn't recorded. The shift can also miss much of a degenerate level's lowering, which matters most in small radicals of heavy metals. Adiabatic values and thresholds are for 0 K, with the same unscaled zero-point energies. Vertical ones have none. An affinity is positive where the anion lies below the neutral.", "neutrals_whose_search_was_refined_in_PBE0-D3(BJ)_in_dft": ["GeMe3(OMe)", "GeMe2(OMe)", "CH3", "GeMe3", "OCH3"]}, "checks_against_measurements": ["On 58 measured vertical ionisation energies of main-group molecules (all closed-shell, and mostly halides, hydrides and organics), ωB97M-V is off by a mean of 0.14 eV (1.3%), which passes the limit of 3% that was set beforehand, as do its trends. It had no case like this one, so this counts as unchecked.", "On 34 measured adiabatic ionisation energies of main-group molecules (mostly small hydrides, halides and alkyls, and none of Ga, In, Sn or Zn), ωB97M-V is off by a mean of 0.16 eV (1.6%), which passes the limit of 3% that was set beforehand, as do its trends. It had no case like this one, so this counts as unchecked.", "On 16 measured thresholds of dissociative ionisation (of halomethanes, three hydrides and three carbonyls), ωB97M-V is off by a mean of 0.25 eV (2.1%), which passes the limit of 3% that was set beforehand, as do its trends. It had no case like this one, so this counts as unchecked.", "Vertical affinities and the other thresholds have no check of their own."], "check_of_the_search": "120 of these molecules, of up to 25 atoms, were drawn at random and calculated again from other starts, with twice the search. Of 63 main-group ones, 59 kept their ionisation energies and adiabatic affinity within 0.05 eV (about 0.5% of an ionisation energy), and in 1 a value changed by over 0.2 eV or only one search found the ion. Of 57 with a transition metal, 54 kept their ionisation energies and adiabatic affinity within 0.05 eV (about 0.5% of an ionisation energy), and in none a value changed by over 0.2 eV or only one search found the ion.", "check_in_a_second_code": "Psi4 1.11 repeated ωB97M-V's single points for 56 small molecules drawn at random, from its own first guess and with no search for the electronic state. Of 99 adiabatic ionisation energies and affinities, 88 agree within 0.02 eV (about 0.2% of an ionisation energy, or 1% of an affinity), and 9 differ by over 0.1 eV. In 8 of those Psi4's total energies are the higher, as they would be if it stopped in a higher state. The median difference is 0.3 meV. ", "ionisation": {"vertical_ionisation_energy": {"eV": {"ωB97M-V": 9.39, "PBE0-D3(BJ)": 9.11, "r²SCAN-D4": 8.91, "B2GP-PLYP-D3(BJ)": 9.53, "CCSD(T)": 9.56}, "agreement": "They agree on its sign, and span 0.65 eV (7% of ωB97M-V's).", "of_which_eV": {"spin–orbit": 0.0}}, "adiabatic_ionisation_energy": {"eV": {"ωB97M-V": 8.87, "PBE0-D3(BJ)": 8.7, "r²SCAN-D4": 8.6, "B2GP-PLYP-D3(BJ)": 8.98, "CCSD(T)": 9.09}, "agreement": "They agree on its sign, and span 0.49 eV (6% of ωB97M-V's).", "of_which_eV": {"zero-point": -0.06, "spin–orbit": 0.0}}, "the_ion's_relaxation_from_the_neutral's_structure_in_ωB97M-V_eV": -0.46, "the_orbital_that_is_emptied_in_ωB97M-V": {"percent_on": {"O 2p": 60, "C 2p": 24, "H 1s": 11}, "rms_radius_Å": 1.8, "without_that_electron_it_is_a": "doublet"}}, "attachment": {"notes": ["At the neutral's structure, GeMe3(OMe)⁻ isn't bound in these calculations, so no vertical affinity is given.", "No form of GeMe3(OMe)⁻ was found that holds its electron and lies less than 1 eV above GeMe3(OMe), in ωB97X-D3(BJ) and without zero-point energy."]}, "breaking": {"a_threshold_is": "The least energy that an electron has to bring, for two parts at rest in their lowest forms. An ion can appear later than that, since no barrier or rate of breaking is calculated, and attachment happens only at the molecule's resonances, which aren't calculated either. A negative threshold means that the step gives out energy. To break a bond into neutrals or an ion pair, an electron usually has to excite the molecule first, which can take several eV more than the energy given. Only the breaks that are listed were calculated, and another, such as one within a ligand or the loss of H2 or HX, may need less.", "breaks": [{"parts": [{"species": "GeMe2(OMe)", "name": "methoxodimethylgermanium", "spins": {"GeMe2(OMe)": "doublet", "GeMe2(OMe)⁺": "singlet", "GeMe2(OMe)⁻": "singlet"}, "in_ωB97M-V_eV": {"adiabatic ionisation energy": 6.29, "adiabatic electron affinity": 1.56}}, {"species": "CH3", "name": "methyl radical", "spins": {"CH3": "doublet", "CH3⁺": "singlet", "CH3⁻": "singlet"}, "in_ωB97M-V_eV": {"adiabatic ionisation energy": 9.74, "adiabatic electron affinity": 0.05}}], "thresholds": [{"bond dissociation energy at 0 K": "GeMe3(OMe) → GeMe2(OMe) + CH3", "eV": {"ωB97M-V": 3.41, "PBE0-D3(BJ)": 3.31, "r²SCAN-D4": 3.12, "B2GP-PLYP-D3(BJ)": 3.37, "CCSD(T)": 3.46}, "agreement": "They agree on its sign, and span 0.34 eV (10% of ωB97M-V's).", "of_which_eV": {"zero-point": -0.2, "spin–orbit": 0.0}}, {"dissociative ionisation": "e⁻ + GeMe3(OMe) → GeMe2(OMe)⁺ + CH3 + 2 e⁻", "eV": {"ωB97M-V": 9.71, "PBE0-D3(BJ)": 9.63, "r²SCAN-D4": 9.51, "B2GP-PLYP-D3(BJ)": 9.63, "CCSD(T)": 9.78}, "agreement": "They agree on its sign, and span 0.27 eV (3% of ωB97M-V's).", "of_which_eV": {"zero-point": -0.17, "spin–orbit": 0.0}, "dissociation_energy_of_GeMe3(OMe)⁺_into_these_in_ωB97M-V_eV": 0.83}, {"dissociative ionisation": "e⁻ + GeMe3(OMe) → GeMe2(OMe) + CH3⁺ + 2 e⁻", "eV": {"ωB97M-V": 13.15, "PBE0-D3(BJ)": 13.3, "r²SCAN-D4": 13.27, "B2GP-PLYP-D3(BJ)": 13.14, "CCSD(T)": 13.27}, "agreement": "They agree on its sign, and span 0.16 eV (1% of ωB97M-V's).", "of_which_eV": {"zero-point": -0.16, "spin–orbit": 0.0}, "dissociation_energy_of_GeMe3(OMe)⁺_into_these_in_ωB97M-V_eV": 4.27}, {"dissociative attachment": "e⁻ + GeMe3(OMe) → GeMe2(OMe)⁻ + CH3", "eV": {"ωB97M-V": 1.85, "PBE0-D3(BJ)": 1.88, "r²SCAN-D4": 1.67, "B2GP-PLYP-D3(BJ)": 1.89, "CCSD(T)": 1.89}, "agreement": "They agree on its sign, and span 0.22 eV (12% of ωB97M-V's).", "of_which_eV": {"zero-point": -0.28, "spin–orbit": 0.0}}, {"dissociative attachment": "e⁻ + GeMe3(OMe) → GeMe2(OMe) + CH3⁻", "eV": {"ωB97M-V": 3.36, "PBE0-D3(BJ)": 3.38, "r²SCAN-D4": 3.25, "B2GP-PLYP-D3(BJ)": 3.42, "CCSD(T)": 3.41}, "agreement": "They agree on its sign, and span 0.17 eV (5% of ωB97M-V's).", "of_which_eV": {"zero-point": -0.23, "spin–orbit": 0.0}}, {"ion pair": "e⁻ + GeMe3(OMe) → GeMe2(OMe)⁺ + CH3⁻ + e⁻", "eV": {"ωB97M-V": 9.65, "PBE0-D3(BJ)": 9.7, "r²SCAN-D4": 9.64, "B2GP-PLYP-D3(BJ)": 9.68, "CCSD(T)": 9.72}, "agreement": "They agree on its sign, and span 0.08 eV (1% of ωB97M-V's).", "of_which_eV": {"zero-point": -0.2, "spin–orbit": 0.0}}]}, {"parts": [{"species": "GeMe3", "name": "trimethylgermanium", "spins": {"GeMe3": "doublet", "GeMe3⁺": "singlet", "GeMe3⁻": "singlet"}, "in_ωB97M-V_eV": {"adiabatic ionisation energy": 6.23, "adiabatic electron affinity": 1.22}}, {"species": "OCH3", "name": "methoxy radical", "spins": {"OCH3": "doublet", "OCH3⁺": "singlet", "OCH3⁻": "singlet"}, "in_ωB97M-V_eV": {"adiabatic ionisation energy, to OCH3⁺ (rearranged)": 7.17, "adiabatic electron affinity": 1.46}, "notes": ["OCH3⁺ has 1 stretched or broken C–H bond (1.89 Å) and 1 new O–H contact at a bonding distance (0.98 Å).", "In the search's def2-SVP, the lowest form with the neutral's bonds is a triplet 3.5 eV higher, which may not be a minimum."]}], "thresholds": [{"bond dissociation energy at 0 K": "GeMe3(OMe) → GeMe3 + OCH3", "eV": {"ωB97M-V": 3.97, "PBE0-D3(BJ)": 3.79, "r²SCAN-D4": 3.75, "B2GP-PLYP-D3(BJ)": 4.05, "CCSD(T)": 4.14}, "agreement": "They agree on its sign, and span 0.39 eV (10% of ωB97M-V's).", "of_which_eV": {"zero-point": -0.17, "spin–orbit": 0.0}}, {"dissociative ionisation": "e⁻ + GeMe3(OMe) → GeMe3⁺ + OCH3 + 2 e⁻", "eV": {"ωB97M-V": 10.2, "PBE0-D3(BJ)": 10.06, "r²SCAN-D4": 10.11, "B2GP-PLYP-D3(BJ)": 10.31, "CCSD(T)": 10.46}, "agreement": "They agree on its sign, and span 0.40 eV (4% of ωB97M-V's).", "of_which_eV": {"zero-point": -0.17, "spin–orbit": 0.0}, "dissociation_energy_of_GeMe3(OMe)⁺_into_these_in_ωB97M-V_eV": 1.33}, {"dissociative ionisation": "e⁻ + GeMe3(OMe) → GeMe3 + OCH3⁺ (rearranged) + 2 e⁻", "eV": {"ωB97M-V": 11.14, "PBE0-D3(BJ)": 11.16, "r²SCAN-D4": 11.19, "B2GP-PLYP-D3(BJ)": 11.23, "CCSD(T)": 11.28}, "agreement": "They agree on its sign, and span 0.14 eV (1% of ωB97M-V's).", "of_which_eV": {"zero-point": -0.06, "spin–orbit": 0.0}, "dissociation_energy_of_GeMe3(OMe)⁺_into_these_in_ωB97M-V_eV": 2.27}, {"dissociative attachment": "e⁻ + GeMe3(OMe) → GeMe3⁻ + OCH3", "eV": {"ωB97M-V": 2.75, "PBE0-D3(BJ)": 2.69, "r²SCAN-D4": 2.62, "B2GP-PLYP-D3(BJ)": 2.89, "CCSD(T)": 2.88}, "agreement": "They agree on its sign, and span 0.27 eV (10% of ωB97M-V's).", "of_which_eV": {"zero-point": -0.24, "spin–orbit": 0.0}}, {"dissociative attachment": "e⁻ + GeMe3(OMe) → GeMe3 + OCH3⁻", "eV": {"ωB97M-V": 2.51, "PBE0-D3(BJ)": 2.42, "r²SCAN-D4": 2.36, "B2GP-PLYP-D3(BJ)": 2.55, "CCSD(T)": 2.6}, "agreement": "They agree on its sign, and span 0.24 eV (10% of ωB97M-V's).", "of_which_eV": {"zero-point": -0.2, "spin–orbit": 0.0}}, {"ion pair": "e⁻ + GeMe3(OMe) → GeMe3⁺ + OCH3⁻ + e⁻", "eV": {"ωB97M-V": 8.74, "PBE0-D3(BJ)": 8.68, "r²SCAN-D4": 8.72, "B2GP-PLYP-D3(BJ)": 8.81, "CCSD(T)": 8.92}, "agreement": "They agree on its sign, and span 0.24 eV (3% of ωB97M-V's).", "of_which_eV": {"zero-point": -0.2, "spin–orbit": 0.0}}]}], "notes": ["In ωB97M-V the lowest dissociative ionisation here is e⁻ + GeMe3(OMe) → GeMe2(OMe)⁺ + CH3 + 2 e⁻, at 9.71 eV. It's the lowest in the other methods too.", "In ωB97M-V the lowest dissociative attachment here is e⁻ + GeMe3(OMe) → GeMe2(OMe)⁻ + CH3, at 1.85 eV. It's the lowest in the other methods too."]}, "structures": [{"species": "GeMe3(OMe)", "spin": "singlet", "in_ωB97X-D3(BJ)": {"parts": [{"part": "Ge", "count": 1, "Hirshfeld_charge_e": 0.47}, {"part": "Me", "count": 1, "distances_Å": {"Ge–C": 1.938}, "Hirshfeld_charge_e": -0.07}, {"part": "Me", "count": 2, "distances_Å": {"Ge–C": 1.949}, "Hirshfeld_charge_e": -0.09}, {"part": "OMe", "count": 1, "distances_Å": {"Ge–O": 1.795}, "Hirshfeld_charge_e": -0.22}], "angles_degrees": {"C–Ge–C": [111, 112, 113], "C–Ge–O": [104, 108, 109]}, "zero_point_energy_eV": 4.145, "atoms_Å": "Ge 0.000 0.000 0.000; C 0.580 -0.272 1.829; H -0.009 -1.067 2.311; H 1.641 -0.557 1.851; H 0.456 0.656 2.407; C 0.278 -1.577 -1.110; H -0.306 -2.424 -0.718; H 1.341 -1.860 -1.116; H -0.041 -1.393 -2.147; C -1.848 0.607 -0.115; H -2.522 -0.144 0.325; H -2.149 0.764 -1.161; H -1.976 1.553 0.433; C 0.900 1.759 -1.923; O 1.068 1.313 -0.597; H 1.068 0.953 -2.663; H 1.634 2.557 -2.125; H -0.110 2.178 -2.101"}}, {"species": "GeMe3(OMe)⁺", "spin": "doublet", "⟨S²⟩_in_ωB97M-V": 0.75, "starts_relaxed": {"by the learned potential": 24, "by DFT": 3}, "in_ωB97X-D3(BJ)": {"parts": [{"part": "Ge", "count": 1, "Hirshfeld_charge_e": 0.54, "Hirshfeld_spin": 0.01}, {"part": "Me", "count": 3, "distances_Å": {"Ge–C": 1.923}, "Hirshfeld_charge_e": 0.04, "Hirshfeld_spin": 0.02}, {"part": "OMe", "count": 1, "distances_Å": {"Ge–O": 1.999}, "Hirshfeld_charge_e": 0.37, "Hirshfeld_spin": 0.93}], "angles_degrees": {"C–Ge–C": [117, 118], "C–Ge–O": [97, 104]}, "zero_point_energy_eV": 4.082, "atoms_Å": "Ge 0.000 0.000 0.000; C 0.814 -0.125 1.738; H 0.357 -0.977 2.266; H 1.895 -0.305 1.660; H 0.627 0.788 2.321; C 0.531 -1.288 -1.326; H 0.091 -2.258 -1.043; H 1.622 -1.416 -1.357; H 0.151 -1.030 -2.325; C -1.806 0.661 -0.080; H -2.470 -0.133 0.298; H -2.101 0.896 -1.113; H -1.927 1.549 0.556; C 1.631 1.889 -1.730; O 0.897 1.688 -0.586; H 1.716 1.009 -2.382; H 2.625 2.276 -1.407; H 1.190 2.771 -2.249"}}], "run_times": ["ωB97X-D3(BJ) relaxations of a neutral species, with its vibrations, and its single points in four functionals and with spin–orbit coupling, and its ions at that structure, its Hartree–Fock orbitals and its dipole in small fields, in PySCF (18 atoms): 642 s on 8 vCPUs (AMD EPYC).", "CCSD(T) in a quadruple-zeta basis, in PySCF, 3 runs (18 atoms): 1,571 to 4,351 s each on 32 vCPUs (AMD EPYC).", "search over the ions' shapes, conformers and spins, with the learned potential OrbMol-v2, 5 runs (4 to 18 atoms): 24 to 74 s each on 4 vCPUs (AMD EPYC).", "ωB97X-D3(BJ) relaxations of a cation, with its vibrations, and its single points in four functionals and with spin–orbit coupling, in PySCF (18 atoms): 1,067 s on 8 vCPUs (AMD EPYC).", "ωB97X-D3(BJ) relaxations of an anion, in PySCF (18 atoms): 670 s on 8 vCPUs (AMD EPYC).", "ωB97X-D3(BJ) relaxations of a neutral species, with its vibrations, and its single points in four functionals and with spin–orbit coupling, and its ions at that structure, its Hartree–Fock orbitals and its dipole in small fields, in PySCF, 4 runs (4 to 14 atoms): 35 to 817 s each on 4 vCPUs (AMD EPYC).", "CCSD(T) in a quadruple-zeta basis, in PySCF, 12 runs (13 to 14 atoms): 97 to 1,906 s each on 16 vCPUs (AMD EPYC, Intel Xeon).", "ωB97X-D3(BJ) relaxations of a cation, with its vibrations, and its single points in four functionals and with spin–orbit coupling, in PySCF, 4 runs (4 to 14 atoms): 17 to 510 s each on 4 vCPUs (AMD EPYC).", "ωB97X-D3(BJ) relaxations of an anion, with its vibrations, and its single points in four functionals and with spin–orbit coupling, in PySCF, 4 runs (4 to 14 atoms): 29 to 673 s each on 4 vCPUs (AMD EPYC).", "CCSD(T) in a quadruple-zeta basis, in PySCF, 6 runs (4 to 5 atoms): 9 to 30 s each on 4 vCPUs (AMD EPYC)."]}